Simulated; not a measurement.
{"formula": "Sr3CaMnO6", "space_group": "R-3c", "property": "a calculation that gave no result", "of": {"calculation": "magnetocrystalline anisotropy", "settings": {"functional": "r2SCAN", "self-consistent": false}}, "method": {"name": "magnetocrystalline anisotropy, for the crystal as relaxed in r²SCAN+U (U = 1.7 eV on Mn)", "program": "dft"}, "notes": ["The remaining notes are on the crystal's structure and ground state.", "In our tests on oxides, the gap in r²SCAN with a U missed measured ones by 0.5 eV on average, and was about as often too wide as too narrow.", "r²SCAN+U can choose the wrong magnetic order, or give one to a crystal that really has none."], "structure": {"cell": {"a": 9.634, "c": 11.371}, "sites": [["Sr", "18e", 0.3643, 0, 0.25], ["Ca", "6a", 0, 0, 0.25], ["Mn", "6b", 0, 0, 0], ["O", "36f", 0.0217, 0.1733, 0.3988]], "relaxed_in": "r²SCAN+U (U = 1.7 eV on Mn)", "starting_structure": "a guess, made by putting other elements into another crystal's structure, and relaxing or resizing it with learned potentials"}, "ground_state": {"method": "r²SCAN+U", "program": "dft", "energy_above_hull_meV_per_atom": 0, "magnetic_order": "antiferromagnetic"}, "notes_on_the_results": {"notes": ["The anisotropy is not settled, since the spins' response to spin–orbit coupling comes out unstable in second variation. Self-consistent runs, which don't need that response, weren't made. An unstable response may be the method's fault, or the calculated collinear order may be no minimum."]}, "run_times": {"this_calculation": ["r²SCAN single point with force-theorem magnetic anisotropy, stopped by an error, 3 runs (22 atoms, 32 k-points, spin-polarised): 18 to 45 s each on 16 vCPUs (AMD EPYC), summing to 98 s.", "r²SCAN single point (22 atoms, 32 k-points, spin-polarised): 38 s on 4 vCPUs (AMD EPYC).", "pymatgen, Ewald sums of magnetic dipoles: 2 s on 4 vCPUs (AMD EPYC).", "Together these used 29 vCPU-minutes."]}}